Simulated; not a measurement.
{"formula": "TbHo3S6", "space_group": "P2_1/m", "property": "point defect", "of": {"defect": "Zr on Ho's site", "site": ["Ho", "2e", 0.1611, 0.25, 0.5843]}, "method": {"name": "DD-RSH-CAM supercell at one k-point, with the atoms held where r²SCAN left them after a search in PBEsol, and corrected for its size", "program": "VASP 6.6.1, with our DFT code for the band gap and the permittivities, and pydefect 0.10.1 for the correction", "known_error": "Seventeen donors' levels were 0.19 eV from measured ones on average, but the six deeper than 0.1 eV were 0.4 off and the worst 1.7."}, "notes": ["The remaining notes are on the crystal's structure and ground state.", "Tb and Ho are calculated as trivalent, with their 4f electrons held in the core, so those moments and levels are left out. Their PAW files are pslibrary's, regenerated with an added f projector that was set by agreement with VASP.", "The gap in r²SCAN is typically 20 to 30% too narrow, by our tests."], "caution": "Some of these results are doubtful; see the notes after them.", "values": {"stable_charges": null, "transition_levels": null}, "structure": {"cell": {"a": 10.966, "b": 3.925, "c": 11.233, "beta": 108.77}, "sites": [["Tb", "2e", 0.0452, 0.25, 0.1913], ["Ho", "2e", 0.1611, 0.25, 0.5843], ["Ho", "2e", 0.4343, 0.25, 0.3317], ["Ho", "2e", 0.682, 0.25, 0.0032], ["S", "2e", 0.1122, 0.25, 0.9626], ["S", "2e", 0.3973, 0.25, 0.5623], ["S", "2e", 0.4774, 0.25, 0.1127], ["S", "2e", 0.7433, 0.25, 0.7757], ["S", "2e", 0.8077, 0.25, 0.2509], ["S", "2e", 0.9184, 0.25, 0.5975]], "relaxed_in": "r²SCAN", "starting_structure": "a calculated one from the Alexandria database"}, "ground_state": {"method": "r²SCAN", "program": "our DFT code", "energy_above_hull_meV_per_atom": 3, "magnetic_order_without_4f_moments": "none"}, "notes_on_the_results": {"notes": ["Charges from +1 to −1 were calculated, in a supercell of 60 atoms whose images lie 11.0 Å apart. There, at one mean-value k-point, away from Γ, VASP relaxed 13 defect structures with PBEsol, and then, with r²SCAN, the best at each charge that the defect held. A relaxation stops, often at its first step in the second functional, once it is predicted to gain under 4 meV more in the first or 8 meV in the second, and that gain is counted. One that runs out of steps may have up to 50 meV left. The size correction (after Kumagai and Oba) uses a static permittivity of 14.6 to 17.7 by axis. Of three sites it is on the one that is lowest at a charge of +1, by 0.05 and 0.11 eV in PBEsol. Its other charges were started only there, and on another site its levels may differ.", "VASP then ran DD-RSH-CAM on three of the defect's structures and on the perfect cell, with the atoms held. Those are the states that were stable in r²SCAN or might become so, with any other spin that lay lowest in PBEsol but that neither of the two could hold, and the hybrid hasn't tested any other charge. The valence-band top is the perfect cell's highest level, moved by r²SCAN's step from its k-point to the true top, and the gap of 2.2 eV is DD-RSH-CAM's by our DFT code. The 4f electrons of Tb and Ho are held in the core, so any band edge, level or trapping that they would bring is left out. DD-RSH-CAM's share of exact exchange falls from 100% at short range to 16% at long range, which is the inverse of the crystal's electronic permittivity, and is half way between at 0.4 Å.", "Its levels in DD-RSH-CAM aren't settled, since at a charge of 0 a carrier has a wide orbital, which in so small a cell gains up to 0.3 eV too much by exchange with itself.", "Counting from the valence-band top, the study from r²SCAN's energies, in HSE06's gap of 1.9 eV, has (+1/0) shallow, about 0.038 eV from the conduction-band bottom by a hydrogen-like model.", "These further numbers aren't settled. By DD-RSH-CAM's own states, at +1, 0 and −1, (+1/0) lies 0.16 eV below the conduction-band bottom. The energy of so spread an electron depends on the cell. At its one k-point, the perfect crystal's lowest empty level lies 0.31 eV above the conduction-band bottom, and the electron gains up to 0.25 eV by exchange with itself."]}, "run_times": {"this_property": ["Our DFT code, r²SCAN DFPT permittivity and Born charges with their ground state (20 atoms, 48 k-points, 336-point k-mesh for the field's response in a reduced basis): 8.6 min on 16 vCPUs (Intel Xeon).", "Our DFT code, RPA@r²SCAN dielectric matrix at one q-point with its ground state (20 atoms, 2 k-points, 1,909 empty bands, 150 eV screening cutoff): 1.8 min on 16 vCPUs (Intel Xeon).", "Our DFT code, DD-RSH-CAM single point (20 atoms, 48 k-points): 3.8 min on 32 vCPUs (Intel Xeon).", "Our DFT code, r²SCAN single point (20 atoms, 24 k-points): 16 s on 4 vCPUs (Intel Xeon).", "Our DFT code, HSE06 single point (20 atoms, 48 k-points): 2.0 min on 32 vCPUs (Intel Xeon).", "Our DFT code, r²SCAN single point with band energies (20 atoms, 48 k-points, bands at 4 k-points): 31 s on 4 vCPUs (Intel Xeon).", "Our DFT code, r²SCAN DFPT Γ-point phonons, permittivity and Born charges with their ground state (20 atoms, 48 k-points, 336-point k-mesh for the field's response in a reduced basis): 26 min on 16 vCPUs (Intel Xeon).", "pydefect, finite-size charge corrections, 17 runs: 2 to 3 s each on 4 vCPUs, summing to 35 s.", "Its runs, timed or not, include those on the perfect crystal, and the semilocal search for the defect's structures."]}}